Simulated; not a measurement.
{"formula": "Zr3NiP2", "space_group": "Pnma", "property": "orbital make-up of the electronic states", "method": {"name": "r²SCAN, with Löwdin's projections of the states", "program": "our DFT code", "known_error": "In our tests on 61 crystals, our DFT code and VASP agreed within 0.05 eV on a centre and 1 point on a share nine times in ten, but another choice of orbitals often changes a share by 10 to 60% of itself, and typically moves a centre by 0.1 eV, or by 0.3 for an early metal's d and 0.7 for a metal's p."}, "notes": ["Our DFT code projects the states on free atoms' orbitals, made orthogonal by Löwdin's method, and our own script averages over energy, so counts and shares are approximate.", "A shell's centre is the mean energy of the middle 80% of its filled states, over all its element's atoms, and its marks are the means around their 10% and 90% points. Its count includes its share of the bonds, so a formally empty shell has one too.", "Energies are from the Fermi level, and states are counted down to −12 eV, or −17 for Zr 4d and P 3p. A shell may have gaps between its marks, so its centre is a mean and needn't be a level. Weight in a distant band can pull a mark far out, and the centre too.", "Densities of states are of both spins, and are converged to about 5%, except beside narrow peaks and in dips. Those at the Fermi level are averaged over about 0.1 eV, so beside a steep edge they take in its tail.", "The rest of the states lies in shells that aren't named, such as most elements' outer s, or in no orbital, as between the atoms. Most metals' empty p shells aren't projected on, so their neighbours' counts and shares take in part of that weight."], "values": {"filled_shells": {"Zr 4d": {"electrons_per_atom": 3.2, "centre_eV": -2.38, "lower_mark_eV": -6.8, "upper_mark_eV": -0.4}, "Ni 3d": {"electrons_per_atom": 8.8, "centre_eV": -2.68, "lower_mark_eV": -4.7, "upper_mark_eV": -1.2}, "P 3p": {"electrons_per_atom": 3.8, "centre_eV": -4.43, "lower_mark_eV": -6.0, "upper_mark_eV": -2.0}}, "states_at_the_fermi_level_per_eV_per_atom": 0.56, "mean_states_per_eV_per_atom_in_ranges_from_the_fermi_level": {"−1.5 to 0 eV": 0.7, "−0.3 to 0 eV": 0.65, "0 to 0.3 eV": 0.45, "0 to 1.5 eV": 0.48}, "shares_at_the_fermi_level_percent": {"Zr 4d": 70, "Ni 3d": 16, "P 3p": 5, "the rest": 9}, "states_at_the_fermi_level_per_eV_per_atom_of_its_element": {"Zr 4d": 0.78, "Ni 3d": 0.54, "P 3p": 0.084}}, "structure": {"cell": {"a": 10.499, "b": 3.674, "c": 10.432}, "sites": [["Zr", "4c", 0.0526, 0.25, 0.1214], ["Zr", "4c", 0.2048, 0.25, 0.7955], ["Zr", "4c", 0.3795, 0.25, 0.0654], ["Ni", "4c", 0.129, 0.25, 0.3771], ["P", "4c", 0.3091, 0.25, 0.4954], ["P", "4c", 0.4705, 0.25, 0.8132]], "relaxed_in": "r²SCAN", "starting_structure": "a calculated one from the Alexandria database"}, "ground_state": {"method": "r²SCAN", "program": "our DFT code", "energy_above_hull_meV_per_atom": 18, "magnetic_order": "none"}, "notes_on_the_results": {"notes": ["Within 1.5 eV of the Fermi level the density of states, per eV and atom and averaged over about 0.1 eV, is highest (0.86) at −1.05 eV. It stays above half of that from −1.53 to +0.58 eV, which reaches beyond those 1.5 eV. Within 1.5 eV of the Fermi level it is lowest (0.28) at +0.75 eV."]}, "run_times": {"this_property": ["Our DFT code, r²SCAN single point with density of states (24 atoms, 160 k-points, 882-point k-mesh for the density of states): 5.0 min on 16 vCPUs (Intel Xeon)."]}}